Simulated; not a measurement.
{"material": "amorphous Al₀.₈Zr₀.₂O₁.₁₆N₀.₂₉ on 4H-SiC", "family": "amorphous insulators on GaN and silicon carbide", "design": {"channel": "4H-SiC", "host": "Al", "guest": "Zr", "share": 0.2, "nitrogen": 0.2}, "what": "one cell of amorphous Al₀.₈Zr₀.₂O₁.₁₆N₀.₂₉", "formula": "Al40Zr10N14O59", "method": "Quenched from the melt with the learned potential PET-MAD, which also gave the vibrations, and relaxed with its cell in r²SCAN (our DFT code). The gap with vibrations is from one snapshot, so its difference from the gap at rest is noisy. A gap is at Γ. It passes over one filled level for every 20 anions, and up to as many empty ones that are spread over fewer than ten atoms. The optical permittivity is from r²SCAN in VASP.", "check_against_measurements": {"summary": "Barriers for holes were compared with 18 photoemission values from three groups, mostly of simple oxides on GaN. A change of insulator within one group's values was 0.63 eV off, against 1.03 eV for predicting no change, but among the metal oxides alone it was hardly better than predicting no change. Barriers for electrons failed the same check (1.6 eV off, no better than no change), and oxynitrides, the interface's own dipole and the other properties are unchecked.", "properties": {"barrier for holes": {"bar": "missed, with an error in a change of 0.63 eV, where 0.5 was allowed and predicting no change gives 1.03", "least_change_taken_as_resolved": "0.65 eV"}}, "failed": {"barrier for electrons": "an error in a change of 1.63 eV, against a bar of 0.50 and 1.60 for predicting no change"}}, "known_limit": "Against 12 measured cases on GaN and SiC, ten of this method's conduction edges were within about 0.8 eV, as often high as low. MgO's was about 3 eV too low, and that of an oxide of Al and Ti 1.5 eV too high. So a change in the barrier for electrons between insulators was no better than predicting none.", "caveats": ["By our own rule, a cell is partly crystallised if its cations' strongest Bragg peak is over half a perfect crystal's. Glassy ones have 0.15 to 0.4 of it, and some lie between.", "The hybrid's gaps of these glasses can miss those of real films by about 2 eV either way. Silica's is 9.9 eV against a measured 8.9 (Afanas'ev and Stesmans, 2000), and MgO's barriers on GaN are 2.3 eV for holes and 0.1 for electrons, against a measured 1.2 and 2.8 (Supardan and colleagues, 2019)."], "quench_ps": 13.8, "partly_crystallised": false, "gap_ev": {"r2scan": 3.929, "hse06": 4.827, "dielectric_dependent_pbe0": 5.892, "dielectric_dependent_pbe0_with_vibrations": 5.458}, "cations": {"Al": {"anions_around": 4.45, "median_bond_angstrom": 1.835}, "Zr": {"anions_around": 6.1, "median_bond_angstrom": 2.162}}, "largest_force_left_ev_angstrom": 0.054, "structure_from_learned_potential": {"lattice_angstrom": [[11.317, 0.0, 0.0], [0.0, 11.317, 0.0], [0.0, 0.0, 11.317]], "sites_fractional": [["Zr", 0.831, 0.4702, 0.0015], ["O", 0.442, 0.1056, 0.204], ["N", 0.1012, 0.6346, 0.8584], ["O", 0.2352, 0.832, 0.5963], ["O", 0.4072, 0.6672, 0.4569], ["O", 0.531, 0.7312, 0.0267], ["O", 0.6234, 0.6836, 0.3296], ["Al", 0.3866, 0.2139, 0.0857], ["N", 0.8866, 0.6012, 0.3552], ["O", 0.4243, 0.6226, 0.1915], ["O", 0.2787, 0.6283, 0.6563], ["N", 0.4808, 0.8709, 0.2793], ["N", 0.4426, 0.3745, 0.0696], ["N", 0.7229, 0.0667, 0.8737], ["Al", 0.7736, 0.1245, 0.6003], ["O", 0.3605, 0.0364, 0.5257], ["Al", 0.7329, 0.7492, 0.9282], ["Al", 0.771, 0.7123, 0.3604], ["Zr", 0.8749, 0.1627, 0.8999], ["Zr", 0.1223, 0.0698, 0.1846], ["O", 0.735, 0.8613, 0.0309], ["Al", 0.1812, 0.2444, 0.9579], ["Al", 0.3895, 0.1032, 0.8095], ["Al", 0.2363, 0.988, 0.6108], ["Al", 0.6717, 0.9532, 0.7618], ["Zr", 0.5693, 0.5901, 0.4844], ["Al", 0.3881, 0.9469, 0.1722], ["O", 0.1277, 0.6123, 0.4777], ["O", 0.4998, 0.4188, 0.3299], ["Al", 0.2594, 0.7042, 0.5067], ["Al", 0.2027, 0.5469, 0.9512], ["Al", 0.4988, 0.8409, 0.9116], ["O", 0.064, 0.4219, 0.3638], ["O", 0.2495, 0.4125, 0.5246], ["Zr", 0.6189, 0.8192, 0.1784], ["Zr", 0.6467, 0.6054, 0.744], ["Al", 0.9089, 0.4415, 0.322], ["O", 0.7281, 0.3173, 0.0163], ["O", 0.7143, 0.2691, 0.5799], ["O", 0.8654, 0.3968, 0.1787], ["Al", 0.9719, 0.6195, 0.4927], ["O", 0.4771, 0.3423, 0.5298], ["Al", 0.26, 0.4761, 0.6661], ["N", 0.7171, 0.9845, 0.2374], ["Zr", 0.867, 0.9625, 0.1054], ["O", 0.6735, 0.231, 0.2446], ["Al", 0.1878, 0.3014, 0.2728], ["N", 0.931, 0.4068, 0.8789], ["O", 0.9432, 0.4754, 0.5574], ["N", 0.5378, 0.1341, 0.4142], ["Al", 0.361, 0.3701, 0.4194], ["Al", 0.5926, 0.0487, 0.962], ["O", 0.2149, 0.3957, 0.9433], ["Al", 0.596, 0.0893, 0.2676], ["Al", 0.9386, 0.6814, 0.2039], ["O", 0.7214, 0.5918, 0.9217], ["O", 0.8173, 0.8408, 0.4446], ["O", 0.0988, 0.0482, 0.6037], ["O", 0.7812, 0.4915, 0.7033], ["Al", 0.1663, 0.5516, 0.3309], ["O", 0.5272, 0.5165, 0.6571], ["O", 0.063, 0.198, 0.3106], ["Al", 0.7968, 0.4067, 0.5671], ["Al", 0.9598, 0.204, 0.426], ["O", 0.11, 0.4455, 0.6883], ["O", 0.0318, 0.8015, 0.101], ["O", 0.3604, 0.5683, 0.9238], ["O", 0.4633, 0.1839, 0.6964], ["Al", 0.4137, 0.4668, 0.2022], ["Al", 0.0404, 0.1655, 0.682], ["O", 0.9359, 0.701, 0.6194], ["O", 0.0794, 0.6392, 0.2416], ["O", 0.8212, 0.9039, 0.6972], ["O", 0.2633, 0.0062, 0.2737], ["O", 0.9272, 0.6071, 0.0653], ["Al", 0.8347, 0.9715, 0.3558], ["O", 0.8848, 0.149, 0.7058], ["O", 0.6948, 0.4649, 0.4643], ["Al", 0.0094, 0.7073, 0.9739], ["O", 0.2983, 0.2325, 0.372], ["Al", 0.0888, 0.4032, 0.5302], ["N", 0.89, 0.1434, 0.0873], ["O", 0.1603, 0.0116, 0.0242], ["Al", 0.5047, 0.0969, 0.5688], ["O", 0.2684, 0.0135, 0.7679], ["O", 0.3061, 0.8236, 0.1174], ["O", 0.2179, 0.6356, 0.0732], ["Zr", 0.2254, 0.7568, 0.7721], ["O", 0.9408, 0.9877, 0.9202], ["Al", 0.1303, 0.017, 0.8721], ["O", 0.5379, 0.373, 0.8477], ["N", 0.2757, 0.444, 0.2857], ["Al", 0.1783, 0.7473, 0.1768], ["N", 0.6803, 0.6896, 0.5818], ["O", 0.3325, 0.1907, 0.9267], ["Al", 0.8077, 0.7884, 0.593], ["O", 0.5362, 0.1758, 0.0175], ["O", 0.6434, 0.0329, 0.6242], ["N", 0.2146, 0.2249, 0.1265], ["O", 0.2486, 0.7327, 0.3305], ["N", 0.6289, 0.7965, 0.8124], ["O", 0.0881, 0.877, 0.8018], ["O", 0.8534, 0.0891, 0.4625], ["O", 0.852, 0.3201, 0.4044], ["Al", 0.4855, 0.3501, 0.6909], ["Al", 0.5759, 0.3205, 0.9886], ["Al", 0.4057, 0.7312, 0.3083], ["Al", 0.7955, 0.2564, 0.1509], ["O", 0.5106, 0.9449, 0.0503], ["Al", 0.3696, 0.0939, 0.3683], ["O", 0.3462, 0.3894, 0.7533], ["N", 0.0796, 0.1726, 0.845], ["Zr", 0.6228, 0.3028, 0.4084], ["O", 0.0339, 0.2596, 0.5533], ["O", 0.9638, 0.9744, 0.2625], ["Zr", 0.9677, 0.5265, 0.7539], ["Al", 0.3814, 0.4125, 0.9101], ["Al", 0.3764, 0.6846, 0.0446], ["O", 0.3528, 0.7922, 0.883], ["O", 0.8884, 0.7534, 0.88], ["Al", 0.932, 0.8841, 0.8049], ["O", 0.8106, 0.7703, 0.2181], ["O", 0.5016, 0.9932, 0.837]]}, "structure_after_r2scan": {"lattice_angstrom": [[11.203, -0.022, 0.058], [-0.022, 11.656, -0.094], [0.058, -0.094, 11.148]], "sites_fractional": [["Zr", 0.8202, 0.4745, 0.0022], ["O", 0.4458, 0.1039, 0.2047], ["N", 0.1018, 0.6362, 0.8605], ["O", 0.2318, 0.8312, 0.5946], ["O", 0.4027, 0.6661, 0.4457], ["O", 0.5417, 0.734, 0.0252], ["O", 0.6267, 0.6848, 0.3212], ["Al", 0.387, 0.2121, 0.0838], ["N", 0.8837, 0.6017, 0.3581], ["O", 0.4228, 0.6205, 0.1891], ["O", 0.2752, 0.6328, 0.6539], ["N", 0.484, 0.8717, 0.2841], ["N", 0.4475, 0.3705, 0.0675], ["N", 0.7234, 0.0593, 0.8764], ["Al", 0.7704, 0.1307, 0.6004], ["O", 0.3598, 0.0316, 0.5212], ["Al", 0.719, 0.7437, 0.9356], ["Al", 0.77, 0.7162, 0.3781], ["Zr", 0.8723, 0.1571, 0.9036], ["Zr", 0.125, 0.0697, 0.1862], ["O", 0.7411, 0.8575, 0.035], ["Al", 0.1817, 0.2476, 0.9552], ["Al", 0.3851, 0.0934, 0.81], ["Al", 0.2334, 0.9828, 0.6079], ["Al", 0.6762, 0.9505, 0.7603], ["Zr", 0.5655, 0.5908, 0.4695], ["Al", 0.3913, 0.9444, 0.1745], ["O", 0.1295, 0.609, 0.4726], ["O", 0.4996, 0.4247, 0.3329], ["Al", 0.2548, 0.7078, 0.4991], ["Al", 0.2044, 0.5458, 0.9503], ["Al", 0.4988, 0.8413, 0.9106], ["O", 0.0569, 0.4194, 0.3653], ["O", 0.249, 0.4161, 0.5227], ["Zr", 0.6273, 0.8215, 0.1878], ["Zr", 0.651, 0.6216, 0.7261], ["Al", 0.9006, 0.4441, 0.3252], ["O", 0.7327, 0.3103, 0.0083], ["O", 0.711, 0.2718, 0.5853], ["O", 0.8566, 0.3986, 0.1804], ["Al", 0.9731, 0.6155, 0.495], ["O", 0.4767, 0.3441, 0.5346], ["Al", 0.265, 0.4841, 0.664], ["N", 0.7199, 0.9876, 0.241], ["Zr", 0.8685, 0.9635, 0.1082], ["O", 0.6723, 0.232, 0.2432], ["Al", 0.1901, 0.2976, 0.2701], ["N", 0.9341, 0.4218, 0.8853], ["O", 0.9429, 0.4759, 0.5599], ["N", 0.5401, 0.1373, 0.4171], ["Al", 0.3612, 0.3714, 0.4187], ["Al", 0.5888, 0.0457, 0.9619], ["O", 0.2174, 0.3964, 0.9446], ["Al", 0.6003, 0.093, 0.2684], ["Al", 0.9378, 0.6804, 0.212], ["O", 0.7138, 0.592, 0.9161], ["O", 0.8295, 0.85, 0.4488], ["O", 0.1, 0.0513, 0.5996], ["O", 0.7777, 0.4958, 0.7032], ["Al", 0.1583, 0.5371, 0.3277], ["O", 0.5187, 0.5548, 0.6445], ["O", 0.0644, 0.2006, 0.3108], ["Al", 0.7937, 0.4083, 0.5707], ["Al", 0.9578, 0.2102, 0.4259], ["O", 0.1133, 0.4509, 0.6913], ["O", 0.0328, 0.7948, 0.1067], ["O", 0.3665, 0.5632, 0.9243], ["O", 0.4568, 0.1717, 0.6936], ["Al", 0.4138, 0.4678, 0.1989], ["Al", 0.0398, 0.164, 0.6816], ["O", 0.9434, 0.7014, 0.6221], ["O", 0.082, 0.6316, 0.2399], ["O", 0.8262, 0.9025, 0.7015], ["O", 0.2659, 0.0092, 0.2737], ["O", 0.9149, 0.6094, 0.0708], ["Al", 0.8397, 0.9743, 0.3601], ["O", 0.8823, 0.1507, 0.7065], ["O", 0.691, 0.4627, 0.467], ["Al", 0.0033, 0.7029, 0.9789], ["O", 0.303, 0.2347, 0.3707], ["Al", 0.0878, 0.4021, 0.5354], ["N", 0.8898, 0.1423, 0.0909], ["O", 0.1609, 0.0042, 0.0269], ["Al", 0.5055, 0.0857, 0.5661], ["O", 0.2645, 0.006, 0.7682], ["O", 0.3136, 0.8172, 0.125], ["O", 0.2212, 0.6382, 0.07], ["Zr", 0.2228, 0.7578, 0.7722], ["O", 0.9436, 0.9871, 0.923], ["Al", 0.123, 0.0146, 0.8749], ["O", 0.5389, 0.3592, 0.8396], ["N", 0.2739, 0.4383, 0.2808], ["Al", 0.1777, 0.7445, 0.1788], ["N", 0.6974, 0.692, 0.557], ["O", 0.3315, 0.1891, 0.9218], ["Al", 0.821, 0.7926, 0.593], ["O", 0.5352, 0.1727, 0.0141], ["O", 0.6464, 0.0321, 0.6238], ["N", 0.2161, 0.2221, 0.1233], ["O", 0.2421, 0.752, 0.3339], ["N", 0.6303, 0.7996, 0.8084], ["O", 0.0858, 0.8748, 0.8023], ["O", 0.8522, 0.0968, 0.4611], ["O", 0.8476, 0.3222, 0.4075], ["Al", 0.4774, 0.3251, 0.6927], ["Al", 0.5785, 0.3115, 0.9822], ["Al", 0.3984, 0.7375, 0.3001], ["Al", 0.7969, 0.2586, 0.1492], ["O", 0.5097, 0.9431, 0.0493], ["Al", 0.3714, 0.098, 0.3668], ["O", 0.3483, 0.3936, 0.7492], ["N", 0.0781, 0.1695, 0.8473], ["Zr", 0.623, 0.3048, 0.4108], ["O", 0.0326, 0.2622, 0.557], ["O", 0.9689, 0.9794, 0.263], ["Zr", 0.9682, 0.5316, 0.7566], ["Al", 0.3856, 0.4128, 0.9095], ["Al", 0.3809, 0.6834, 0.0401], ["O", 0.3543, 0.7845, 0.8872], ["O", 0.8839, 0.7494, 0.8838], ["Al", 0.9296, 0.877, 0.8143], ["O", 0.8166, 0.7771, 0.2325], ["O", 0.4992, 0.9892, 0.835]]}, "run_times": ["r²SCAN and HSE06 on the channel's crystal in our DFT code (8 atoms): 8 s on 16 vCPUs (Intel Xeon).", "melt, quench and vibrations of the glass with PET-MAD, 6 runs (123 atoms): 2,378 to 3,156 s each on 4 vCPUs (AMD EPYC).", "r²SCAN relaxation of the glass in our DFT code, 6 runs (123 atoms): 131 to 449 s each on 16 vCPUs (Intel Xeon).", "levels of the glass in our DFT code, once with HSE06 and twice with dielectric-dependent PBE0, 6 runs (123 atoms): 229 to 323 s each on 16 vCPUs (Intel Xeon).", "melt and quench of the insulator on the channel with PET-MAD, 10 runs (292 atoms): 984 to 1,915 s each on 16 vCPUs (AMD EPYC, Intel Xeon).", "r²SCAN relaxation of the stack in our DFT code, 10 runs (388 atoms): 193 to 281 s each on 16 vCPUs (Intel Xeon)."]}